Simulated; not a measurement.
{"formula": "C18H16Cl2N2O10", "space_group": "P-1", "property": "band gap under pressure", "method": {"name": "r²SCAN+rVV10, from cells of slightly less and more volume with the shape and atoms relaxed, at 0 K", "program": "dft", "known_error": "In our tests of r²SCAN on nine mostly stiff crystals without moments, the gap's dE/d ln V was on average 1.0 eV from the measured one and its dE/dP 7 meV per GPa, though a soft crystal's error per GPa can be many times that."}, "notes": ["Its molecules, chains or layers are only weakly bound to one another, so the modulus, and any slope per GPa, is rough."], "caution": "Some of these results are doubtful; see the notes after them.", "structure": {"cell": {"a": 6.745, "b": 8.215, "c": 9.551, "alpha": 106.21, "beta": 93.14, "gamma": 108.78}, "sites": [["C", "2i", 0.0281, 0.1748, 0.4978], ["C", "2i", 0.0507, 0.0304, 0.3681], ["C", "2i", 0.2065, 0.4728, 0.9262], ["C", "2i", 0.254, 0.4347, 0.0538], ["C", "2i", 0.2529, 0.6527, 0.9352], ["C", "2i", 0.3394, 0.7942, 0.0655], ["C", "2i", 0.3453, 0.5737, 0.188], ["C", "2i", 0.3848, 0.7528, 0.1915], ["C", "2i", 0.4097, 0.5404, 0.3256], ["H", "2i", -0.001, 0.9525, 0.7357], ["H", "2i", 0.1343, 0.3093, 0.5033], ["H", "2i", 0.135, 0.826, 0.5119], ["H", "2i", 0.1371, 0.3648, 0.8223], ["H", "2i", 0.2168, 0.0375, 0.3746], ["H", "2i", 0.3723, 0.9327, 0.0682], ["H", "2i", 0.4617, 0.6355, 0.5349], ["H", "2i", 0.4571, 0.8602, 0.2946], ["O", "2i", 0.0822, 0.145, 0.6331], ["O", "2i", 0.0772, 0.5732, 0.6983], ["O", "2i", 0.2957, 0.8486, 0.798], ["O", "2i", 0.4126, 0.6655, 0.4466], ["O", "2i", 0.4608, 0.409, 0.3238], ["N", "2i", 0.2052, 0.6942, 0.8004], ["Cl", "2i", 0.1833, 0.2078, 0.0396]], "relaxed_in": "r²SCAN+rVV10", "starting_structure": "a measured one from the Crystallography Open Database"}, "values": {"gap_slope_with_pressure_meV_per_GPa": -55.9, "gap_slope_with_log_volume_eV": 0.71, "least_direct_gap_slope_with_log_volume_eV": 0.65, "hydrostatic_bulk_modulus_GPa": 12.6}, "ground_state": {"method": "r²SCAN+rVV10", "program": "dft", "energy_above_hull_meV_per_atom": 385, "band_gap_eV": 1.64, "magnetic_order": "none"}, "notes_on_the_results": {"notes": ["With 2% less and more volume (steps of 0.02 in ln V), and the shape and atoms relaxed, the pressure changes by +0.28 and −0.23 GPa, which is a bulk modulus of 12.6 GPa. Each 1% of volume changes a by 0.44%, b by 0.29% and c by 0.28%, and the angles too.", "The r²SCAN+rVV10 gap changes by −14 meV when squeezed and by +14 meV when stretched, so dE/d ln V is 0.71 eV and dE/dP is −55.9 meV per GPa.", "The least direct gap changes by −13 meV when squeezed and by +13 meV when stretched, so its dE/d ln V is 0.65 eV and its dE/dP is −51.3 meV per GPa.", "A slope of under 1 eV in the volume is within the method's error, so even its sign is unsure.", "The remaining notes are on the crystal's structure and ground state.", "Its volume ends 6% smaller than in the measured structure from which it began. The calculation leaves out thermal and zero-point expansion.", "In our tests on crystals of molecules, so narrow a gap in r²SCAN+rVV10 was typically 25 to 40% narrower than HSE06's, which may itself be too narrow."]}, "run_times": {"this_property": ["r²SCAN+rVV10 relaxation in a fixed cell, 11 runs (48 atoms, 96 k-points): from 37 s (1 step) to 2.2 min (9 steps) on 16 vCPUs (Intel Xeon), summing to 17 min.", "r²SCAN+rVV10 single point with band energies, 3 runs (48 atoms, 24 k-points, bands at 29 k-points): 11 to 18 s each on 16 vCPUs (Intel Xeon), summing to 41 s.", "Together these used 4.8 vCPU-hours."]}}